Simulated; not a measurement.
{"series": "On β-ZrF₄(-111), AlL₃ hands one L to one Zr atom, and leaves with one of the surface's halogen atoms", "what_changes": "the ligand L", "about": "These values are gathered from the members' own records, and the series may have further members that aren't given here. A pair of members is compared in the methods that have both. The methods disagree on it if two put it in opposite orders, each by more than any stated margin, and it's otherwise too close to tell if one is within that margin. Signs are counted likewise. A percentage is null where the mean size is within the margin. Agreement between methods doesn't show that they're right.", "quantities": [{"quantity": "the barrier from the lowest earlier minimum on the surface to the saddle, in eV", "methods_and_checks": ["A model of a step in thermal atomic layer etching. Materials and reagents are varied systematically, so this pair needn't be a known or workable etch. A star marks what is bound to the surface. Each gas is the one written molecule, though some would condense or form dimers, as those of Al and Ga do strongly. Plane-wave PAW DFT on slabs in the DFT code, with no zero-point terms. A learned potential proposed the structures, r²SCAN+rVV10 converged them, and any other method is a single point on those. This sort missed our check against the temperatures at which chlorosilanes begin to exchange Cl for F on fluoride powders, which tests only an order. Over 14 cases, the path's highest point over the free reagent in r²SCAN+rVV10 put 16 of 22 like pairs (73%) in the measured order, where the mark was 75% and chance gives 50%. No other reagent or sort of surface was tested. Si(CH₃)₄, which doesn't react, lay above SiCl₄ on 5 of the 5 fluorides that have both values, where the mark was 5 of 6. No single step's measured barrier was found. RPBE has no dispersion term, so can put a state that dispersion binds, as it does a large adsorbed molecule, far too high. The methods' agreement is therefore also counted without it. A search with twice the effort and another seed led DFT to a highest saddle or a product over 0.1 eV lower in 8 of 28 repeated cases (by up to 1.19 eV), and to another sort of outcome in 3. On bare oxides alone, it found a lower one in 4 of 7. "], "members": [{"member": "CH₃", "note": "F* + Al(CH₃)₃ → CH₃* + AlF(CH₃)₂. Al goes to a terminal F of the same Zr atom. The Al–F bond is already made at the path's start, and its forming may have a barrier. In r²SCAN+rVV10 this path's own products lie 0.9 eV above the saddle. Its own record lists a doubt.", "r²SCAN+rVV10": 0.3, "HSE06-D3(BJ)": 0.34, "rev-vdW-DF2": 0.32, "RPBE": 0.61, "ωB97M-V": 0.35}, {"member": "C₂H₅", "note": "F* + Al(C₂H₅)₃ → C₂H₅* + AlF(C₂H₅)₂. Al goes to a terminal F of the same Zr atom. The Al–F bond is already made at the path's start, and its forming may have a barrier. In r²SCAN+rVV10 this path's own products lie 0.9 eV above the saddle. Its own record lists a doubt.", "r²SCAN+rVV10": 0.33, "HSE06-D3(BJ)": 0.34, "rev-vdW-DF2": 0.32, "RPBE": 0.45, "ωB97M-V": 0.28}], "agreement": {"margin": 0.03, "all methods but RPBE": {"on_each_member's_sign": {"agree": 2, "disagree": 0}, "on_each_pair's_order": {"agree": 0, "disagree": 0, "too_close_to_tell": 1}}, "all methods": {"on_each_member's_sign": {"agree": 2, "disagree": 0}, "on_each_pair's_order": {"agree": 0, "disagree": 0, "too_close_to_tell": 1}}, "HSE06-D3(BJ) against r²SCAN+rVV10": {"on_each_member's_sign": {"agree": 2, "disagree": 0}, "on_each_pair's_order": {"agree": 0, "disagree": 0, "too_close_to_tell": 1}, "mean_difference": 0.025, "mean_absolute_difference_as_percent_of_the_mean_size": 7.9, "mean_absolute_difference_in_changes_between_members_as_percent_of_their_mean_size": 100.0}, "rev-vdW-DF2 against r²SCAN+rVV10": {"on_each_member's_sign": {"agree": 2, "disagree": 0}, "on_each_pair's_order": {"agree": 0, "disagree": 0, "too_close_to_tell": 1}, "mean_difference": 0.005, "mean_absolute_difference_as_percent_of_the_mean_size": 4.8, "mean_absolute_difference_in_changes_between_members_as_percent_of_their_mean_size": 100.0}, "ωB97M-V against r²SCAN+rVV10": {"on_each_member's_sign": {"agree": 2, "disagree": 0}, "on_each_pair's_order": {"agree": 0, "disagree": 0, "too_close_to_tell": 1}, "mean_difference": 0.0, "mean_absolute_difference_as_percent_of_the_mean_size": 15.9, "mean_absolute_difference_in_changes_between_members_as_percent_of_their_mean_size": 333.3}, "RPBE against r²SCAN+rVV10": {"on_each_member's_sign": {"agree": 2, "disagree": 0}, "on_each_pair's_order": {"agree": 0, "disagree": 0, "too_close_to_tell": 1}, "mean_difference": 0.215, "mean_absolute_difference_as_percent_of_the_mean_size": 68.3, "mean_absolute_difference_in_changes_between_members_as_percent_of_their_mean_size": 633.3}}}, {"quantity": "the saddle's energy from the gas, in eV", "methods_and_checks": ["A model of a step in thermal atomic layer etching. Materials and reagents are varied systematically, so this pair needn't be a known or workable etch. A star marks what is bound to the surface. Each gas is the one written molecule, though some would condense or form dimers, as those of Al and Ga do strongly. Plane-wave PAW DFT on slabs in the DFT code, with no zero-point terms. A learned potential proposed the structures, r²SCAN+rVV10 converged them, and any other method is a single point on those. This sort missed our check against the temperatures at which chlorosilanes begin to exchange Cl for F on fluoride powders, which tests only an order. Over 14 cases, the path's highest point over the free reagent in r²SCAN+rVV10 put 16 of 22 like pairs (73%) in the measured order, where the mark was 75% and chance gives 50%. No other reagent or sort of surface was tested. Si(CH₃)₄, which doesn't react, lay above SiCl₄ on 5 of the 5 fluorides that have both values, where the mark was 5 of 6. No single step's measured barrier was found. RPBE has no dispersion term, so can put a state that dispersion binds, as it does a large adsorbed molecule, far too high. The methods' agreement is therefore also counted without it. A search with twice the effort and another seed led DFT to a highest saddle or a product over 0.1 eV lower in 8 of 28 repeated cases (by up to 1.19 eV), and to another sort of outcome in 3. On bare oxides alone, it found a lower one in 4 of 7. "], "members": [{"member": "CH₃", "note": "F* + Al(CH₃)₃ → CH₃* + AlF(CH₃)₂. Al goes to a terminal F of the same Zr atom. The Al–F bond is already made at the path's start, and its forming may have a barrier. In r²SCAN+rVV10 this path's own products lie 0.9 eV above the saddle. Its own record lists a doubt.", "r²SCAN+rVV10": -0.53, "HSE06-D3(BJ)": -0.5, "rev-vdW-DF2": -0.31, "RPBE": 0.75, "ωB97M-V": -0.48}, {"member": "C₂H₅", "note": "F* + Al(C₂H₅)₃ → C₂H₅* + AlF(C₂H₅)₂. Al goes to a terminal F of the same Zr atom. The Al–F bond is already made at the path's start, and its forming may have a barrier. In r²SCAN+rVV10 this path's own products lie 0.9 eV above the saddle. Its own record lists a doubt.", "r²SCAN+rVV10": -0.77, "HSE06-D3(BJ)": -0.66, "rev-vdW-DF2": -0.45, "RPBE": 0.75, "ωB97M-V": -0.73}], "agreement": {"margin": 0.03, "all methods but RPBE": {"on_each_member's_sign": {"agree": 2, "disagree": 0}, "on_each_pair's_order": {"agree": 1, "disagree": 0}}, "all methods": {"on_each_member's_sign": {"agree": 0, "disagree": 2}, "on_each_pair's_order": {"agree": 0, "disagree": 0, "too_close_to_tell": 1}}, "HSE06-D3(BJ) against r²SCAN+rVV10": {"on_each_member's_sign": {"agree": 2, "disagree": 0}, "on_each_pair's_order": {"agree": 1, "disagree": 0}, "mean_difference": 0.07, "mean_absolute_difference_as_percent_of_the_mean_size": 10.8, "mean_absolute_difference_in_changes_between_members_as_percent_of_their_mean_size": 33.3}, "rev-vdW-DF2 against r²SCAN+rVV10": {"on_each_member's_sign": {"agree": 2, "disagree": 0}, "on_each_pair's_order": {"agree": 1, "disagree": 0}, "mean_difference": 0.27, "mean_absolute_difference_as_percent_of_the_mean_size": 41.5, "mean_absolute_difference_in_changes_between_members_as_percent_of_their_mean_size": 41.7}, "ωB97M-V against r²SCAN+rVV10": {"on_each_member's_sign": {"agree": 2, "disagree": 0}, "on_each_pair's_order": {"agree": 1, "disagree": 0}, "mean_difference": 0.045, "mean_absolute_difference_as_percent_of_the_mean_size": 6.9, "mean_absolute_difference_in_changes_between_members_as_percent_of_their_mean_size": 4.2}, "RPBE against r²SCAN+rVV10": {"on_each_member's_sign": {"agree": 0, "disagree": 2}, "on_each_pair's_order": {"agree": 0, "disagree": 0, "too_close_to_tell": 1}, "mean_difference": 1.4, "mean_absolute_difference_as_percent_of_the_mean_size": 215.4, "mean_absolute_difference_in_changes_between_members_as_percent_of_their_mean_size": 100.0}}}, {"quantity": "the adsorption energy, in eV", "methods_and_checks": ["A model of a step in thermal atomic layer etching. Materials and reagents are varied systematically, so this pair needn't be a known or workable etch. A star marks what is bound to the surface. Each gas is the one written molecule, though some would condense or form dimers, as those of Al and Ga do strongly. Plane-wave PAW DFT on slabs in the DFT code, with no zero-point terms. A learned potential proposed the structures, r²SCAN+rVV10 converged them, and any other method is a single point on those. This sort missed our check against the temperatures at which chlorosilanes begin to exchange Cl for F on fluoride powders, which tests only an order. Over 14 cases, the path's highest point over the free reagent in r²SCAN+rVV10 put 16 of 22 like pairs (73%) in the measured order, where the mark was 75% and chance gives 50%. No other reagent or sort of surface was tested. Si(CH₃)₄, which doesn't react, lay above SiCl₄ on 5 of the 5 fluorides that have both values, where the mark was 5 of 6. No single step's measured barrier was found. RPBE has no dispersion term, so can put a state that dispersion binds, as it does a large adsorbed molecule, far too high. The methods' agreement is therefore also counted without it. A search with twice the effort and another seed led DFT to a highest saddle or a product over 0.1 eV lower in 8 of 28 repeated cases (by up to 1.19 eV), and to another sort of outcome in 3. On bare oxides alone, it found a lower one in 4 of 7. "], "members": [{"member": "CH₃", "note": "F* + Al(CH₃)₃ → CH₃* + AlF(CH₃)₂. The gas is bound as an adduct, by its Al to the surface's F. Its own record lists a doubt.", "r²SCAN+rVV10": -0.87, "HSE06-D3(BJ)": -0.75, "rev-vdW-DF2": -0.55, "RPBE": 0.31, "ωB97M-V": -0.78}, {"member": "C₂H₅", "note": "F* + Al(C₂H₅)₃ → C₂H₅* + AlF(C₂H₅)₂. The gas is bound as an adduct, by its Al to the surface's F. Its own record lists a doubt.", "r²SCAN+rVV10": -1.1, "HSE06-D3(BJ)": -1.0, "rev-vdW-DF2": -0.77, "RPBE": 0.29, "ωB97M-V": -1.01}], "agreement": {"margin": 0.03, "all methods but RPBE": {"on_each_member's_sign": {"agree": 2, "disagree": 0}, "on_each_pair's_order": {"agree": 1, "disagree": 0}}, "all methods": {"on_each_member's_sign": {"agree": 0, "disagree": 2}, "on_each_pair's_order": {"agree": 0, "disagree": 0, "too_close_to_tell": 1}}, "HSE06-D3(BJ) against r²SCAN+rVV10": {"on_each_member's_sign": {"agree": 2, "disagree": 0}, "on_each_pair's_order": {"agree": 1, "disagree": 0}, "mean_difference": 0.11, "mean_absolute_difference_as_percent_of_the_mean_size": 11.2, "mean_absolute_difference_in_changes_between_members_as_percent_of_their_mean_size": 8.7}, "rev-vdW-DF2 against r²SCAN+rVV10": {"on_each_member's_sign": {"agree": 2, "disagree": 0}, "on_each_pair's_order": {"agree": 1, "disagree": 0}, "mean_difference": 0.325, "mean_absolute_difference_as_percent_of_the_mean_size": 33.0, "mean_absolute_difference_in_changes_between_members_as_percent_of_their_mean_size": 4.3}, "ωB97M-V against r²SCAN+rVV10": {"on_each_member's_sign": {"agree": 2, "disagree": 0}, "on_each_pair's_order": {"agree": 1, "disagree": 0}, "mean_difference": 0.09, "mean_absolute_difference_as_percent_of_the_mean_size": 9.1, "mean_absolute_difference_in_changes_between_members_as_percent_of_their_mean_size": 0.0}, "RPBE against r²SCAN+rVV10": {"on_each_member's_sign": {"agree": 0, "disagree": 2}, "on_each_pair's_order": {"agree": 0, "disagree": 0, "too_close_to_tell": 1}, "mean_difference": 1.29, "mean_absolute_difference_as_percent_of_the_mean_size": 130.5, "mean_absolute_difference_in_changes_between_members_as_percent_of_their_mean_size": 91.3}}}, {"quantity": "the reaction energy, in eV", "methods_and_checks": ["A model of a step in thermal atomic layer etching. Materials and reagents are varied systematically, so this pair needn't be a known or workable etch. A star marks what is bound to the surface. Each gas is the one written molecule, though some would condense or form dimers, as those of Al and Ga do strongly. Plane-wave PAW DFT on slabs in the DFT code, with no zero-point terms. A learned potential proposed the structures, r²SCAN+rVV10 converged them, and any other method is a single point on those. This sort missed our check against the temperatures at which chlorosilanes begin to exchange Cl for F on fluoride powders, which tests only an order. Over 14 cases, the path's highest point over the free reagent in r²SCAN+rVV10 put 16 of 22 like pairs (73%) in the measured order, where the mark was 75% and chance gives 50%. No other reagent or sort of surface was tested. Si(CH₃)₄, which doesn't react, lay above SiCl₄ on 5 of the 5 fluorides that have both values, where the mark was 5 of 6. No single step's measured barrier was found. RPBE has no dispersion term, so can put a state that dispersion binds, as it does a large adsorbed molecule, far too high. The methods' agreement is therefore also counted without it. A search with twice the effort and another seed led DFT to a highest saddle or a product over 0.1 eV lower in 8 of 28 repeated cases (by up to 1.19 eV), and to another sort of outcome in 3. On bare oxides alone, it found a lower one in 4 of 7. "], "members": [{"member": "CH₃", "note": "F* + Al(CH₃)₃ → CH₃* + AlF(CH₃)₂. Its own record lists a doubt.", "r²SCAN+rVV10": 0.33, "HSE06-D3(BJ)": 0.34, "rev-vdW-DF2": 0.36, "RPBE": 0.47, "ωB97M-V": 0.33}, {"member": "C₂H₅", "note": "F* + Al(C₂H₅)₃ → C₂H₅* + AlF(C₂H₅)₂. Its own record lists a doubt.", "r²SCAN+rVV10": 0.1, "HSE06-D3(BJ)": 0.14, "rev-vdW-DF2": 0.17, "RPBE": 0.43, "ωB97M-V": 0.15}], "agreement": {"margin": 0.03, "all methods but RPBE": {"on_each_member's_sign": {"agree": 2, "disagree": 0}, "on_each_pair's_order": {"agree": 1, "disagree": 0}}, "all methods": {"on_each_member's_sign": {"agree": 2, "disagree": 0}, "on_each_pair's_order": {"agree": 1, "disagree": 0}}, "HSE06-D3(BJ) against r²SCAN+rVV10": {"on_each_member's_sign": {"agree": 2, "disagree": 0}, "on_each_pair's_order": {"agree": 1, "disagree": 0}, "mean_difference": 0.025, "mean_absolute_difference_as_percent_of_the_mean_size": 11.6, "mean_absolute_difference_in_changes_between_members_as_percent_of_their_mean_size": 13.0}, "rev-vdW-DF2 against r²SCAN+rVV10": {"on_each_member's_sign": {"agree": 2, "disagree": 0}, "on_each_pair's_order": {"agree": 1, "disagree": 0}, "mean_difference": 0.05, "mean_absolute_difference_as_percent_of_the_mean_size": 23.3, "mean_absolute_difference_in_changes_between_members_as_percent_of_their_mean_size": 17.4}, "ωB97M-V against r²SCAN+rVV10": {"on_each_member's_sign": {"agree": 2, "disagree": 0}, "on_each_pair's_order": {"agree": 1, "disagree": 0}, "mean_difference": 0.025, "mean_absolute_difference_as_percent_of_the_mean_size": 11.6, "mean_absolute_difference_in_changes_between_members_as_percent_of_their_mean_size": 21.7}, "RPBE against r²SCAN+rVV10": {"on_each_member's_sign": {"agree": 2, "disagree": 0}, "on_each_pair's_order": {"agree": 1, "disagree": 0}, "mean_difference": 0.235, "mean_absolute_difference_as_percent_of_the_mean_size": 109.3, "mean_absolute_difference_in_changes_between_members_as_percent_of_their_mean_size": 82.6}}}]}